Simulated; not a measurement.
{"formula": "C12H20O4", "space_group": "P2_1", "property": "refractive index and optical absorption", "method": {"name": "r²SCAN+rVV10 by independent particles, moved to HSE06's gap, without excitons, local fields, phonons or spin–orbit coupling", "program": "dft", "known_error": "In our tests on three crystals of molecules or rare-gas atoms the refractive index was 6 to 9% too high, partly because their relaxed cells are denser than the measured ones."}, "notes": ["The onsets rest on HSE06's gap, which is too narrow in such crystals, and leave out excitons, which lower a real edge and so take back much of that error, or reverse it. In our two tests, that gap lay 0.3 and 0.4 eV above the measured edge of absorption.", "The remaining notes are on the crystal's structure and ground state.", "In a crystal of molecules, the gap in r²SCAN+rVV10 was typically 35 to 45% narrower than by G₀W₀ in our tests."], "values": {"refractive_index_at_long_wavelengths": 1.61, "electronic_permittivity": 2.59, "refractive_index_at_589_nm": 1.62, "refractive_index_at_589_nm_by_polarisation": {"along b": 1.6, "at 15° from a": 1.62, "at 37° from c": 1.64}, "birefringence_at_long_wavelengths": 0.036, "birefringence_at_589_nm": 0.036, "abbe_number": 73, "onset_of_direct_absorption_at_1_per_μm_eV": 7.04, "onset_above_band_gap_eV": 0.46, "onset_of_direct_absorption_at_10_per_μm_eV": 8.22, "direct_absorption_at_589_nm_per_μm": 0, "efficiency_of_an_ideal_solar_cell_0.5_μm_thick_by_direct_absorption_percent": 0.0}, "structure": {"cell": {"a": 10.313, "b": 5.06, "c": 11.112, "beta": 112.23}, "sites": [["C", "2a", 0.0004, 0, 0.1747], ["C", "2a", 0.0396, 0.2245, 0.7944], ["C", "2a", 0.1419, 0.7317, 0.4141], ["C", "2a", 0.1551, 0.0534, 0.251], ["C", "2a", 0.1752, 0.6809, 0.5568], ["C", "2a", 0.1867, 0.0109, 0.394], ["C", "2a", 0.1939, 0.1687, 0.8633], ["C", "2a", 0.3305, 0.7306, 0.6281], ["C", "2a", 0.3676, 0.0118, 0.6021], ["C", "2a", 0.4422, 0.5093, 0.1817], ["C", "2a", 0.4776, 0.5607, 0.3262], ["C", "2a", 0.4893, 0.233, 0.1626], ["H", "2a", 0.0229, 0.5796, 0.1767], ["H", "2a", 0.0105, 0.6891, 0.9835], ["H", "2a", 0.064, 0.6438, 0.7984], ["H", "2a", 0.1159, 0.8193, 0.5922], ["H", "2a", 0.1258, 0.1506, 0.4281], ["H", "2a", 0.1466, 0.4803, 0.5735], ["H", "2a", 0.1833, 0.2535, 0.2322], ["H", "2a", 0.2004, 0.5913, 0.3775], ["H", "2a", 0.2171, 0.9143, 0.2188], ["H", "2a", 0.2222, -0.0204, 0.8329], ["H", "2a", 0.2197, 0.1628, 0.9679], ["H", "2a", 0.2557, 0.3245, 0.8422], ["H", "2a", 0.3062, 0.1499, 0.6363], ["H", "2a", 0.3296, 0.5292, 0.1253], ["H", "2a", 0.392, 0.5937, 0.5932], ["H", "2a", 0.4201, 0.4235, 0.3644], ["H", "2a", 0.4275, 0.0855, 0.1907], ["H", "2a", 0.4503, 0.761, 0.3448], ["H", "2a", 0.4753, 0.1974, 0.0615], ["H", "2a", 0.4958, 0.6544, 0.1436], ["O", "2a", 0.0043, 0.1991, 0.6576], ["O", "2a", 0.0326, 0.5112, 0.9621], ["O", "2a", 0.3322, 0.0496, 0.4659], ["O", "2a", 0.3654, 0.6905, 0.7635]], "relaxed_in": "r²SCAN+rVV10", "starting_structure": "a measured one from the Crystallography Open Database"}, "ground_state": {"method": "r²SCAN+rVV10", "program": "dft", "energy_above_hull_meV_per_atom": 148, "magnetic_order": "none"}, "notes_on_the_results": {"notes": ["Every transition is moved up by 1.18 eV, which makes the least direct gap 6.67 eV, as in HSE06. The band gap in HSE06 is 6.58 eV, and without phonons nothing is absorbed between the two.", "The transition across r²SCAN+rVV10's least direct gap, at Γ, is weak: its Kane energy 2|p|²/m is 0.03 eV, as a mean over polarisations. The first transition at that point whose mean Kane energy is 1 eV or more lies 1.05 eV higher.", "Direct absorption that is under 1 per μm, but can still matter in a thick piece, begins at the least direct gap of 6.67 eV.", "Some polarisation reaches 1 per μm at 6.91 eV, and at 7.31 eV all of them do, a spread of 0.40 eV. The first polarisation lies along b and the last at 37° from c, 90° apart. In between, the strongest absorption falls back to 1.4 per μm, at 7.26 eV.", "The remaining notes are on the crystal's structure and ground state.", "Its volume ends 5% smaller than in the measured structure from which it began. The calculation leaves out thermal and zero-point expansion."]}, "run_times": {"this_property": ["HSE06 single point with band energies (72 atoms, 12 k-points, bands at 7 k-points): 81 s on 16 vCPUs (Intel Xeon).", "r²SCAN+rVV10 single point with independent-particle optics (72 atoms, 36 k-points, 18-point k-mesh for the optics, 240 bands, k·p interpolation between the k-points): 69 s on 16 vCPUs (Intel Xeon).", "r²SCAN+rVV10 single point with independent-particle optics (72 atoms, 36 k-points, 1 k-point for the optics, 106 empty bands): 60 s on 16 vCPUs (Intel Xeon).", "Together these used 56 vCPU-minutes."]}}